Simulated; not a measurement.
{"material": "amorphous SiO₂/largely crystalline HfO₂ with an oxide layer of 50% Mg and 50% Nb", "family": "dipole layers between amorphous silica and largely crystalline hafnia", "design": {"dopant": "Nb", "codopant": "Mg", "share": 50}, "added_cations_1e14_per_cm2": {"Mg": 3.63, "Nb": 3.63}, "method": "Learned potentials made this structure. NEP89 quenched the two films, and PET-MAD relaxed them, and then, with every mass set to 25 u, melted the middle of the stack at 5000 K, held it at 3200 K for 4.5 ps, cooled it to 1400 K in 9 ps and then to 100 K, and relaxed it. r²SCAN at 500 eV (PAW, Γ point, dipole correction) then relaxed it for up to 12 steps, towards 0.12 eV/Å. Atoms tagged 0 stayed where the potentials put them, and those tagged 2 moved as one body. The undoped stacks' and crystalline oxides' values were calculated beforehand in the DFT code, with the same PAW files. A threshold shift is the vacuum step of a blank, which is the same stack with a layer of HfO₂, less this stack's.", "check_against_measurements": "This method missed its check: for six elements, differences between mean shifts were 0.32 V off, where 0.25 was allowed and predicting no change gives 0.44. That supports a large change's direction, and not its size. The other quantities are unchecked. No measured shift was compared for Nb.", "limits": "There is no silicon channel, gate metal or fixed charge, and the layer was put at the interface by hand. The potentials have no explicit long-range electrostatics. PET-MAD's energies favour large dipoles more than r²SCAN's do, so it probably exaggerates differences between layers. The slab's free faces can set its gap. The melt's height is fixed by an assumed volume for each oxide, which the added thickness mostly repeats.", "note": "This is one small glass. Its step scatters from glass to glass by 0.6 to 1.2 V, depending on the layer, so only the mean of many is a prediction. A state's shares are as the DFT code divides it among the atoms, and another division would give other shares.", "zero_of_the_shifts": "The blank only adds HfO₂ to HfO₂, which should shift nothing, yet its vacuum step lies 0.26 ± 0.05 V from that of the stack with no layer, for an unknown cause. So the zero of these shifts is unsure by about that much, and those from the blank were mostly more negative than the measured ones. This layer's mean shift is negative from the blank and positive from the stack with no layer, so the calculation doesn't show which way it moves a threshold.", "threshold_shift_of_all_cells_V": {"mean": -0.062, "standard_error": 0.082, "cells": 128, "mean_from_the_stack_with_no_layer": 0.203}, "r2SCAN": {"vacuum_step_hafnia_less_silica_eV": -1.615, "slab_gap_eV": 3.577, "highest_filled_state_shares": {"O": 0.95, "Si": 0.04, "Hf": 0.0, "Mg": 0.01, "Nb": 0.0}, "lowest_empty_state_shares": {"O": 0.32, "Si": 0.01, "Hf": 0.02, "Mg": 0.01, "Nb": 0.64}, "threshold_shift_V": 0.325, "largest_force_left_eV_per_angstrom": 0.062, "dopants": {"Mg": {"effective_coordination_number": 4.12, "oxygen_bond_angstrom": 2.021, "share_of_its_oxygens_on_Si": 0.38, "share_of_its_oxygens_on_Hf": 0.38}, "Nb": {"effective_coordination_number": 4.27, "oxygen_bond_angstrom": 1.893, "share_of_its_oxygens_on_Si": 0.06, "share_of_its_oxygens_on_Hf": 0.65}}, "Si_O_Si_bridges": 47, "oxygens_on_one_Si": 3, "O_O_bonds": 0}, "structure_from_the_learned_potentials": {"cell_angstrom": [10.5, 10.5, 29.0], "elements": "O Si O Si O O O Si Si Si Si O O O O O O O Si O O O O O O O O Si Si O O O Si Si Si Si O O O O O Si O Si Si O O Si O O O Si Si Si O O Si O O O O O O O O O O Si Si O O Si O O O Hf Hf O O O O Hf Hf O O Hf O O O Hf Hf O Hf O O O O O O Hf Hf Hf O Hf Hf O O O O O O O O O Hf Hf Hf O O O O Hf Hf O O O Hf O O Hf O Hf Hf O Hf O O O O Hf O O O O O Mg O Mg O Nb O Nb O O O O O O Mg Mg O O Nb Nb O O", "tags": "0001110010001000011100110010001011000011000011100001111111001111101111101221112211222212211111211122221112111111111222212222221111212121221222221111111111111111111111", "positions_angstrom": [[5.39, 8.342, 5.833], [2.246, 3.444, 5.917], [2.34, 6.485, 7.901], [2.243, 8.938, 11.551], [9.213, 5.23, 10.723], [5.788, 9.584, 12.656], [1.194, 2.421, 5.2], [0.856, 8.887, 6.416], [7.861, 4.606, 10.073], [4.861, 2.137, 6.532], [2.404, 6.354, 6.272], [0.125, 1.775, 7.525], [9.723, 9.339, 10.279], [1.341, 10.381, 5.978], [5.27, 7.155, 8.149], [6.27, 3.005, 6.544], [5.158, 4.375, 8.392], [3.44, 3.824, 10.249], [1.621, 1.298, 11.198], [5.506, 6.874, 12.465], [3.773, 2.955, 5.625], [7.704, 4.504, 8.428], [9.303, 9.862, 15.408], [3.254, 4.516, 13.056], [3.962, 6.274, 5.904], [1.108, 8.76, 8.013], [2.331, 8.074, 10.192], [6.443, 4.4, 7.396], [5.823, 9.786, 6.447], [7.312, 9.922, 5.858], [7.376, 10.369, 10.379], [1.628, 7.661, 5.677], [7.112, 6.688, 11.964], [6.497, 2.559, 11.696], [0.986, 2.712, 8.505], [5.941, 8.342, 9.004], [6.418, 5.698, 6.404], [5.719, 9.681, 8.076], [2.58, 0.005, 11.271], [0.78, 8.881, 12.277], [4.353, 1.982, 8.083], [0.433, 1.247, 6.021], [5.031, 0.62, 5.974], [8.786, 10.09, 6.411], [10.068, 9.854, 11.781], [5.139, 8.456, 10.397], [3.423, 8.378, 12.489], [1.553, 7.498, 8.915], [9.752, 8.802, 6.148], [9.444, 0.815, 5.559], [1.853, 4.984, 5.582], [2.631, 4.014, 11.648], [0.196, 5.167, 10.158], [4.961, 8.351, 12.007], [0.152, 0.868, 11.692], [2.118, 2.51, 12.188], [7.237, 10.004, 11.971], [5.434, 2.29, 10.44], [0.121, 3.906, 9.152], [8.699, 10.322, 8.026], [7.565, 8.161, 9.039], [6.836, 5.733, 10.674], [5.953, 3.579, 12.77], [0.344, 6.598, 9.448], [1.622, 1.822, 9.684], [2.088, 3.343, 7.516], [1.338, 4.929, 11.28], [8.374, 9.536, 9.393], [4.593, 3.096, 9.299], [7.731, 3.17, 10.792], [7.028, 1.189, 12.506], [5.295, 6.881, 6.547], [2.746, 9.379, 18.458], [7.749, 0.556, 23.796], [7.421, 9.306, 21.983], [4.755, 5.909, 19.709], [7.39, 0.715, 18.122], [0.777, 7.593, 20.133], [10.19, 0.56, 23.745], [4.892, 9.312, 21.787], [4.614, 9.297, 15.355], [1.754, 4.142, 18.194], [1.058, 4.056, 22.272], [2.498, 4.054, 23.798], [4.939, 7.56, 23.745], [8.895, 5.806, 23.372], [0.799, 4.12, 20.103], [7.749, 4.056, 23.8], [2.172, 2.306, 21.984], [9.833, 2.285, 19.725], [7.242, 7.574, 18.585], [4.347, 0.819, 17.588], [2.078, 7.422, 18.431], [6.122, 0.445, 19.9], [2.499, 0.555, 23.798], [8.749, 0.576, 19.751], [5.636, 8.906, 17.967], [0.822, 0.426, 20.021], [7.421, 2.307, 21.985], [3.643, 5.805, 23.373], [3.644, 9.304, 23.372], [6.308, 4.057, 22.273], [3.992, 1.801, 14.867], [9.808, 5.794, 19.654], [9.922, 9.253, 19.656], [2.171, 9.306, 21.983], [5.683, 4.106, 20.131], [3.541, 7.583, 19.916], [9.522, 6.887, 15.325], [9.827, 1.943, 14.692], [8.384, 5.985, 18.199], [3.086, 5.468, 18.76], [6.82, 0.702, 15.969], [5.71, 6.165, 15.069], [4.956, 2.223, 19.602], [1.058, 0.556, 22.272], [8.895, 2.306, 23.373], [10.19, 4.061, 23.742], [10.144, 2.313, 21.788], [3.15, 7.186, 16.737], [7.75, 7.556, 23.797], [1.059, 7.556, 22.27], [8.894, 9.306, 23.372], [2.499, 7.554, 23.796], [10.143, 9.315, 21.786], [10.142, 5.814, 21.786], [4.499, 9.37, 19.654], [8.746, 7.639, 20.028], [6.038, 7.566, 20.202], [4.986, 7.583, 16.385], [2.171, 5.804, 21.983], [2.293, 0.84, 18.546], [6.308, 7.556, 22.272], [1.343, 0.608, 16.577], [6.308, 0.555, 22.271], [7.389, 7.686, 16.327], [7.422, 5.805, 21.986], [10.19, 7.561, 23.743], [5.732, 6.21, 17.963], [3.644, 2.305, 23.374], [4.894, 2.311, 21.789], [4.939, 4.06, 23.745], [4.94, 0.557, 23.744], [4.892, 5.814, 21.788], [7.823, 4.463, 15.988], [8.262, 0.83, 14.348], [0.255, 8.562, 17.763], [2.634, 3.079, 14.37], [8.374, 9.27, 18.045], [4.905, 0.56, 15.843], [0.77, 2.343, 18.331], [9.362, 8.421, 16.409], [3.596, 0.652, 20.109], [7.776, 5.922, 13.243], [8.76, 10.025, 12.752], [0.62, 5.836, 18.088], [3.237, 2.804, 18.716], [7.604, 8.18, 11.736], [5.088, 5.125, 13.421], [7.499, 4.18, 18.007], [1.448, 3.428, 16.106], [8.761, 3.93, 19.593], [7.72, 6.03, 15.167], [0.133, 1.954, 16.308], [6.47, 2.481, 18.234], [9.02, 1.835, 17.501]]}, "structure_after_r2SCAN": {"cell_angstrom": [10.5, 10.5, 29.0], "elements": "O Si O Si O O O Si Si Si Si O O O O O O O Si O O O O O O O O Si Si O O O Si Si Si Si O O O O O Si O Si Si O O Si O O O Si Si Si O O Si O O O O O O O O O O Si Si O O Si O O O Hf Hf O O O O Hf Hf O O Hf O O O Hf Hf O Hf O O O O O O Hf Hf Hf O Hf Hf O O O O O O O O O Hf Hf Hf O O O O Hf Hf O O O Hf O O Hf O Hf Hf O Hf O O O O Hf O O O O O Mg O Mg O Nb O Nb O O O O O O Mg Mg O O Nb Nb O O", "tags": "0001110010001000011100110010001011000011000011100001111111001111101111101221112211222212211111211122221112111111111222212222221111212121221222221111111111111111111111", "positions_angstrom": [[5.39, 8.342, 5.833], [2.246, 3.444, 5.917], [2.34, 6.485, 7.901], [2.235, 8.938, 11.551], [9.197, 5.242, 10.709], [5.782, 9.611, 12.605], [1.194, 2.421, 5.2], [0.856, 8.887, 6.416], [7.85, 4.617, 10.058], [4.861, 2.137, 6.532], [2.404, 6.354, 6.272], [0.125, 1.775, 7.525], [9.725, 9.312, 10.251], [1.341, 10.381, 5.978], [5.27, 7.155, 8.149], [6.27, 3.005, 6.544], [5.158, 4.375, 8.392], [3.413, 3.839, 10.19], [1.624, 1.291, 11.164], [5.512, 6.896, 12.418], [3.773, 2.955, 5.625], [7.704, 4.504, 8.428], [9.435, 9.931, 15.221], [3.275, 4.532, 12.967], [3.962, 6.274, 5.904], [1.108, 8.76, 8.013], [2.32, 8.06, 10.201], [6.443, 4.4, 7.396], [5.823, 9.786, 6.447], [7.312, 9.922, 5.858], [7.373, 10.378, 10.33], [1.628, 7.661, 5.677], [7.104, 6.711, 11.889], [6.492, 2.56, 11.661], [0.986, 2.712, 8.505], [5.941, 8.342, 9.004], [6.418, 5.698, 6.404], [5.719, 9.681, 8.076], [2.584, 0.002, 11.264], [0.774, 8.89, 12.271], [4.353, 1.982, 8.083], [0.433, 1.247, 6.021], [5.031, 0.62, 5.974], [8.786, 10.09, 6.411], [10.07, 9.851, 11.74], [5.116, 8.469, 10.377], [3.418, 8.378, 12.482], [1.553, 7.498, 8.915], [9.752, 8.802, 6.148], [9.444, 0.815, 5.559], [1.853, 4.984, 5.582], [2.615, 4.039, 11.586], [0.177, 5.182, 10.136], [4.948, 8.37, 11.984], [0.148, 0.864, 11.627], [2.109, 2.526, 12.129], [7.232, 10.009, 11.916], [5.408, 2.298, 10.43], [0.121, 3.906, 9.152], [8.699, 10.322, 8.026], [7.562, 8.15, 9.024], [6.811, 5.755, 10.607], [5.971, 3.57, 12.748], [0.322, 6.606, 9.418], [1.65, 1.809, 9.652], [2.088, 3.343, 7.516], [1.324, 4.958, 11.252], [8.374, 9.524, 9.374], [4.583, 3.099, 9.282], [7.72, 3.179, 10.763], [7.033, 1.19, 12.442], [5.295, 6.881, 6.547], [2.814, 9.345, 18.149], [7.796, 0.521, 23.481], [7.468, 9.271, 21.668], [4.805, 5.875, 19.408], [7.43, 0.672, 17.838], [0.829, 7.55, 19.827], [10.236, 0.526, 23.43], [4.939, 9.277, 21.472], [4.648, 9.213, 15.083], [1.81, 4.107, 17.886], [1.105, 4.021, 21.956], [2.545, 4.02, 23.483], [4.986, 7.526, 23.43], [8.941, 5.771, 23.056], [0.85, 4.086, 19.787], [7.796, 4.021, 23.485], [2.218, 2.271, 21.669], [9.876, 2.25, 19.408], [7.314, 7.554, 18.308], [4.433, 0.756, 17.285], [2.139, 7.388, 18.135], [6.164, 0.406, 19.598], [2.546, 0.52, 23.483], [8.786, 0.554, 19.484], [5.702, 8.863, 17.682], [0.871, 0.389, 19.708], [7.468, 2.272, 21.669], [3.69, 5.77, 23.058], [3.691, 9.27, 23.056], [6.355, 4.022, 21.958], [4.027, 1.706, 14.568], [9.879, 5.77, 19.337], [9.969, 9.236, 19.364], [2.218, 9.271, 21.668], [5.743, 4.073, 19.81], [3.595, 7.547, 19.611], [9.602, 6.885, 15.069], [9.901, 1.98, 14.413], [8.457, 5.977, 17.868], [3.14, 5.42, 18.473], [6.866, 0.658, 15.704], [5.81, 6.083, 14.923], [5.002, 2.191, 19.287], [1.104, 0.521, 21.957], [8.942, 2.272, 23.058], [10.236, 4.026, 23.427], [10.19, 2.278, 21.472], [3.207, 7.117, 16.45], [7.796, 7.521, 23.482], [1.106, 7.521, 21.955], [8.941, 9.271, 23.057], [2.545, 7.52, 23.481], [10.19, 9.28, 21.471], [10.189, 5.78, 21.471], [4.547, 9.336, 19.351], [8.805, 7.604, 19.738], [6.092, 7.529, 19.901], [5.04, 7.531, 16.135], [2.218, 5.77, 21.668], [2.351, 0.799, 18.228], [6.355, 7.521, 21.957], [1.464, 0.587, 16.248], [6.355, 0.52, 21.956], [7.472, 7.696, 16.053], [7.468, 5.77, 21.67], [10.237, 7.526, 23.427], [5.816, 6.163, 17.689], [3.691, 2.27, 23.058], [4.94, 2.277, 21.474], [4.986, 4.025, 23.429], [4.986, 0.523, 23.429], [4.939, 5.78, 21.473], [7.941, 4.372, 15.76], [8.291, 0.897, 14.192], [0.319, 8.549, 17.489], [2.67, 3.023, 14.185], [8.44, 9.253, 17.78], [4.954, 0.482, 15.532], [0.829, 2.303, 18.028], [9.431, 8.429, 16.138], [3.648, 0.626, 19.793], [7.818, 5.902, 13.1], [8.752, 10.031, 12.683], [0.68, 5.805, 17.774], [3.306, 2.76, 18.364], [7.59, 8.206, 11.687], [5.1, 5.118, 13.331], [7.494, 4.18, 17.756], [1.498, 3.392, 15.836], [8.821, 3.907, 19.266], [7.826, 5.975, 15.008], [0.194, 1.894, 16.026], [6.535, 2.441, 17.947], [9.094, 1.74, 17.219]]}, "run_times": ["melt and quench of 2 cells with the learned potential PET-MAD, 64 runs (166 atoms): 3,460 to 5,289 s each on 4 vCPUs (AMD EPYC).", "r²SCAN relaxation, 128 runs (166 atoms): 103 to 1,461 s each on 16 vCPUs (AMD EPYC, Intel Xeon).", "HSE06 single point, 4 runs (166 atoms): 423 to 511 s each on 16 vCPUs (AMD EPYC)."]}